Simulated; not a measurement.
{"formula": "Ba3PdZn3", "space_group": "C2/m", "property": "electric field gradients and quadrupole couplings", "method": {"name": "r²SCAN", "program": "our DFT code", "known_error": "In our tests on 74 crystals, 83 quadrupole couplings of various elements lay typically 10% from the measured ones, and within 25% four times in five, though small ones can be far off."}, "notes": ["The gradients are for atoms at rest. Vzz is the tensor's principal value of largest size. A coupling is the size of eQVzz/h, for the isotope's tabulated quadrupole moment Q (Stone, IAEA, INDC(NDS)-0833, 2021). A site's number counts its element's sites in the structure's order.", "The gradient at Pd is what is left of large parts that cancel. In our repeats of gradients over 0.3 × 10²¹ V/m² that passed our other checks, our DFT code's and VASP's sizes differed by over a quarter at 3 of 36 sites of Pd and 12 of 55 of Pt."], "caution": "Some of these results are doubtful; see the notes after them.", "structure": {"cell": {"a": 12.022, "b": 4.519, "c": 16.664, "beta": 107.68}, "sites": [["Ba", "4i", 0.018, 0, 0.3937], ["Ba", "4i", 0.106, 0, 0.9202], ["Ba", "4i", 0.246, 0, 0.2416], ["Pd", "4i", 0.2779, 0, 0.6128], ["Zn", "4i", 0.308, 0, 0.4621], ["Zn", "4i", 0.4054, 0, 0.919], ["Zn", "4i", 0.4511, 0, 0.7591]], "relaxed_in": "r²SCAN", "starting_structure": "a calculated one from the Alexandria database"}, "values": {"sites": {"Ba1": {"Vzz_1e21_V_per_m2": 6.56, "asymmetry": 0.23, "isotope": "137Ba", "quadrupole_coupling_size_MHz": 37.4, "highest_NQR_line_MHz": 18.9}, "Ba2": {"Vzz_1e21_V_per_m2": -3.59, "asymmetry": 0.98, "isotope": "137Ba", "quadrupole_coupling_size_MHz": 20.5, "highest_NQR_line_MHz": 11.8}, "Ba3": {"Vzz_1e21_V_per_m2": 5.39, "asymmetry": 0.93, "isotope": "137Ba", "quadrupole_coupling_size_MHz": 30.7, "highest_NQR_line_MHz": 17.5}, "Pd": {"Vzz_1e21_V_per_m2": -6.34, "asymmetry": 0.84, "isotope": "105Pd", "quadrupole_coupling_size_MHz": 101, "highest_NQR_line_MHz": 27.5}, "Zn1": {"Vzz_1e21_V_per_m2": 4.22, "asymmetry": 0.5, "Vzz_axis": "at 67° to its shortest bond (to Pd)", "isotope": "67Zn", "quadrupole_coupling_size_MHz": 12.4, "highest_NQR_line_MHz": 3.57}, "Zn2": {"Vzz_1e21_V_per_m2": -5.25, "asymmetry": 0.48, "Vzz_axis": "at 29° to its shortest bond (to Zn)", "isotope": "67Zn", "quadrupole_coupling_size_MHz": 15.5, "highest_NQR_line_MHz": 4.47}, "Zn3": {"Vzz_1e21_V_per_m2": -5.91, "asymmetry": 0.72, "Vzz_axis": "at 22° to its shortest bond (to Pd)", "isotope": "67Zn", "quadrupole_coupling_size_MHz": 17.4, "highest_NQR_line_MHz": 4.83}}}, "ground_state": {"method": "r²SCAN", "program": "our DFT code", "energy_above_hull_meV_per_atom": 38, "magnetic_order": "none"}, "notes_on_the_results": {"notes": ["At Ba1, Ba2, Ba3 and Pd, a coarser mesh of k-points may change the gradient by up to a quarter, or by 0.04 × 10²¹ V/m² where it is small.", "Where the asymmetry is near 1, Vzz's sign and axis say little."]}, "run_times": {"this_property": ["Our DFT code, r²SCAN single point with electric field gradients, 2 runs (14 atoms): 21 s (480 k-points) and 25 s (225 k-points) on 16 vCPUs (AMD EPYC)."]}}